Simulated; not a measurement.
{"material": "amorphous As₃₁Ge₂₄Se₃₇Te₈", "family": "infrared chalcogenide glasses", "design": {"base": "Se", "second": "As", "second_percent": 31, "third": "Ge", "third_percent": 24, "fourth": "Te", "fourth_percent": 8}, "nominal_atomic_percent": {"As": 31.0, "Ge": 24.0, "Se": 37.0, "Te": 8.0}, "method": "One cell of this glass, which learned potentials quenched from the melt and DFT then relaxed. One cell's values scatter about the glass's. The melts were cooled under a load, which was chosen to bring six trial glasses near their measured densities. So fast a quench leaves more disorder than a real glass has, and the composition may really crystallise or unmix. VASP then calculated the cells in r²SCAN+rVV10 at one k-point, without spin. A cell counts as relaxed if no force is over 0.15 eV/Å. A learned potential proposes how the ions follow a strain or a field, and directions in which it slides are pinned. That can leave one cell's modulus a fifth too high. The moduli are Voigt's averages, an upper bound. Neighbours are counted within 0.4 Å of the sum of their covalent radii but not across four-membered rings, and their means are over the atoms. The mean bond length averages each kind of bond's median. The formation energy is from the elements' crystals and molecules, whose runs had their own cutoff and k-meshes, with no correction. The electrons' responses are plain r²SCAN's. The spectrum is of independent electrons on a finer mesh, with the empty bands raised by HSE06's shift. Tauc's line is fitted where α is 100,000 to 400,000 per cm. The index is at 1550 nm, from that spectrum alone. The index leaves out the defects' absorption, below the Tauc gap or under 0.25 eV in r²SCAN. A nearly gapless cell's index can be a fifth from the others'.", "check_against_measurements": {"summary": "Against measurements on chalcogenide films and glasses, this method's mean error, and its root-mean-square error in a change, were: density 3% low and 4% (32 cases, and 1 with no value); Young's modulus 14% low and 20% (32 cases); index 7% high and 11% (18 cases); dielectric constant κ 4% high and 24% (8 cases, and 2 with no value); Tauc gap 22% low and 29% (27 cases). Over amorphous materials of all sorts, they were 1% high and 2% for 50 bond lengths, and 1% high and 13% for 53 coordination numbers. Between like materials the Tauc gap did no better than predicting no change. There were too few cases to judge dielectric constant κ. No formation energy or thermal conductivity was compared.", "properties": {"density": {"bar": "met", "least_change_taken_as_resolved": "10%"}, "Young's modulus": {"bar": "missed, with an error in a change of 20%, against a bar of 13% and 44% for predicting no change", "least_change_taken_as_resolved": "22%"}, "refractive index": {"bar": "missed, with an error in a change of 11%, against a bar of 3.5% and 22% for predicting no change", "least_change_taken_as_resolved": "13%"}, "mean bond length": {"bar": "missed, with an error in a change of 2.7% among films, against a bar of 2% and 22% for predicting no change", "least_change_taken_as_resolved": "4%"}, "mean coordination number": {"bar": "missed, with an error in a change of 13% (15% among films), against a bar of 10% and 69% for predicting no change", "least_change_taken_as_resolved": "17%"}}, "failed": {"Tauc gap, between like materials": "an error in a change of 29%, against a bar of 9% and 24% for predicting no change"}}, "atoms_in_the_cell": {"As": 30, "Ge": 23, "Se": 36, "Te": 8}, "density_g_per_cm3": 4.585, "youngs_modulus_gpa": 21.481, "mean_coordination": 2.784, "mean_bond_length_angstrom": 2.465, "formation_energy_ev_per_atom": -0.061, "bulk_modulus_gpa": 16.344, "shear_modulus_gpa": 8.385, "failures": [], "structure_from_the_learned_potential": {"cubic_cell_side_angstrom": 14.064, "positions_angstrom": {"As": [[9.686, 10.169, 0.791], [2.733, 12.092, 12.799], [2.982, 5.796, 6.072], [11.619, 8.645, 0.47], [3.938, 10.372, 11.456], [10.712, 11.645, 13.154], [2.656, 7.056, 3.932], [7.604, 3.468, 10.327], [4.138, 13.386, 3.627], [2.103, 13.02, 2.225], [13.647, 5.613, 12.751], [11.235, 5.072, 12.756], [13.19, 9.712, 7.788], [8.84, 12.22, 4.656], [4.913, 4.919, 8.824], [6.885, 3.504, 7.94], [3.449, 12.086, 5.604], [0.697, 9.441, 11.208], [3.367, 11.171, 0.941], [9.153, 8.108, 3.044], [5.979, 1.575, 10.674], [10.581, 4.892, 1.057], [2.647, 3.222, 11.478], [5.8, 4.965, 11.125], [11.26, 6.983, 2.27], [11.914, 13.261, 2.536], [4.55, 11.932, 9.722], [0.984, 3.927, 3.886], [5.31, 1.577, 8.315], [0.853, 4.565, 6.255]], "Ge": [[9.76, 4.662, 5.983], [3.241, 3.017, 3.549], [5.774, 11.878, 6.39], [2.567, 4.348, 9.316], [12.888, 1.759, 6.131], [6.395, 11.98, 13.299], [8.28, 5.637, 0.59], [1.471, 9.788, 3.605], [4.89, 4.269, 1.246], [9.488, 1.695, 5.503], [12.832, 8.475, 9.873], [12.459, 0.482, 12.738], [9.301, 7.52, 5.457], [2.078, 6.527, 1.539], [10.396, 11.307, 2.911], [9.463, 13.614, 13.944], [0.119, 0.558, 9.657], [1.468, 6.505, 9.237], [7.87, 0.049, 10.666], [10.222, 10.78, 6.148], [0.257, 3.302, 12.035], [10.528, 7.407, 12.678], [6.809, 14.054, 7.182]], "Se": [[3.614, 1.192, 5.036], [13.194, 6.18, 9.335], [3.63, 9.891, 4.598], [13.244, 12.924, 10.971], [10.041, 3.418, 3.999], [8.821, 13.774, 8.476], [3.947, 6.129, 0.098], [0.4, 7.837, 4.337], [6.936, 3.681, 0.206], [6.888, 10.847, 4.525], [11.12, 0.047, 5.57], [5.667, 9.759, 13.114], [2.382, 7.738, 7.419], [9.202, 1.215, 12.254], [7.721, 5.84, 6.048], [11.691, 9.902, 4.403], [4.568, 13.52, 13.35], [7.212, 1.223, 5.157], [10.453, 0.845, 1.595], [11.342, 6.388, 6.06], [10.602, 8.658, 10.644], [0.096, 5.264, 1.029], [5.702, 10.41, 8.281], [7.746, 11.86, 11.358], [9.742, 2.911, 7.597], [7.316, 6.697, 2.477], [0.544, 11.942, 3.743], [8.157, 7.163, 12.833], [12.938, 2.542, 10.212], [7.522, 12.895, 1.095], [1.948, 2.848, 7.603], [0.269, 1.701, 13.755], [2.117, 7.523, 11.259], [5.027, 4.634, 3.598], [8.901, 9.085, 7.138], [3.452, 2.38, 1.255]], "Te": [[6.014, 7.104, 9.626], [0.392, 13.889, 7.188], [12.974, 12.285, 0.303], [11.521, 11.633, 8.228], [13.901, 1.626, 3.631], [1.511, 9.216, 1.001], [2.581, 0.82, 10.513], [1.373, 10.692, 8.939]]}}, "structure_relaxed_by_dft": {"cubic_cell_side_angstrom": 14.126, "positions_angstrom": {"As": [[9.716, 10.236, 0.821], [2.728, 12.099, 12.857], [2.913, 5.696, 6.027], [11.716, 8.77, 0.521], [3.98, 10.371, 11.527], [10.704, 11.719, 13.212], [2.632, 7.071, 3.941], [7.575, 3.391, 10.301], [4.214, 13.414, 3.565], [2.143, 13.07, 2.166], [13.803, 5.671, 12.789], [11.353, 5.186, 12.809], [13.222, 9.791, 7.776], [8.898, 12.302, 4.658], [4.936, 5.151, 8.839], [6.684, 3.509, 7.977], [3.475, 12.125, 5.547], [0.784, 9.484, 11.173], [3.398, 11.148, 0.936], [9.189, 8.152, 3.065], [5.969, 1.509, 10.721], [10.683, 4.974, 1.034], [2.681, 3.188, 11.548], [5.795, 4.925, 11.171], [11.319, 7.077, 2.285], [11.98, 13.315, 2.543], [4.466, 11.92, 9.747], [0.994, 3.904, 3.894], [5.215, 1.515, 8.386], [0.773, 4.483, 6.279]], "Ge": [[9.809, 4.688, 5.984], [3.276, 2.99, 3.566], [5.798, 11.907, 6.433], [2.601, 4.278, 9.346], [12.947, 1.748, 6.122], [6.398, 12.05, 13.436], [8.365, 5.688, 0.583], [1.435, 9.856, 3.666], [4.935, 4.296, 1.246], [9.524, 1.709, 5.566], [12.943, 8.574, 9.869], [12.446, 0.515, 12.783], [9.376, 7.57, 5.479], [2.146, 6.619, 1.514], [10.452, 11.37, 2.942], [9.466, 13.698, 14.027], [0.094, 0.536, 9.728], [1.449, 6.422, 9.237], [7.872, 0.014, 10.716], [10.276, 10.873, 6.177], [0.27, 3.307, 12.096], [10.676, 7.54, 12.745], [6.787, 14.104, 7.245]], "Se": [[3.57, 1.13, 5.004], [13.218, 6.24, 9.413], [3.661, 9.922, 4.54], [13.285, 12.959, 11.039], [9.978, 3.421, 3.984], [8.811, 13.817, 8.514], [4.022, 6.187, 0.097], [0.381, 7.847, 4.347], [6.968, 3.749, 0.128], [6.939, 10.91, 4.553], [11.15, 0.039, 5.61], [5.729, 9.82, 13.319], [2.407, 7.645, 7.404], [9.144, 1.246, 12.342], [7.79, 5.909, 6.132], [11.748, 9.945, 4.449], [4.532, 13.561, 13.51], [7.243, 1.221, 5.226], [10.504, 0.838, 1.625], [11.424, 6.397, 6.025], [10.732, 8.824, 10.723], [0.139, 5.381, 1.033], [5.625, 10.382, 8.274], [7.716, 11.904, 11.46], [9.875, 2.96, 7.602], [7.449, 6.587, 2.566], [0.561, 12.054, 3.705], [8.297, 7.329, 12.97], [13.017, 2.563, 10.247], [7.551, 13.003, 1.146], [1.972, 2.795, 7.592], [0.211, 1.734, 13.834], [2.204, 7.551, 11.176], [5.098, 4.585, 3.604], [8.969, 9.149, 7.143], [3.439, 2.44, 1.242]], "Te": [[6.28, 7.133, 9.915], [0.409, 13.958, 7.244], [12.979, 12.381, 0.282], [11.534, 11.681, 8.315], [13.913, 1.646, 3.585], [1.46, 9.258, 1.041], [2.556, 0.783, 10.619], [1.415, 10.743, 8.923]]}}, "run_times": ["melt and quench on a learned NEP in LAMMPS, and an anneal on PET-MAD-S 1.6, 6 runs (97 to 103 atoms): 934 to 1,550 s each on 4 vCPUs (AMD EPYC).", "r²SCAN+rVV10 relaxation in VASP, 6 runs (97 to 103 atoms): 401 to 1,738 s each on 16 vCPUs (AMD EPYC, Intel Xeon).", "r²SCAN response to a field in VASP, with no result: 6,370 s on 16 vCPUs (AMD EPYC).", "r²SCAN+rVV10 elastic constants in VASP, 6 runs (97 to 103 atoms): 598 to 1,075 s each on 16 vCPUs (AMD EPYC, Intel Xeon).", "HSE06 levels in VASP, 4 runs (97 to 103 atoms): 198 to 289 s each on 16 vCPUs (AMD EPYC, Intel Xeon).", "r²SCAN optical spectrum in VASP, 4 runs (97 to 103 atoms): 414 to 701 s each on 16 vCPUs (AMD EPYC, Intel Xeon).", "r²SCAN response to a field in VASP, 3 runs (97 to 103 atoms): 1,223 to 2,360 s each on 16 vCPUs (AMD EPYC, Intel Xeon).", "r²SCAN+rVV10 force constants in VASP, 3 runs (97 to 103 atoms): 558 to 725 s each on 16 vCPUs (AMD EPYC)."]}